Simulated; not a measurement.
{"formula": "YSc2Te", "space_group": "Cmcm", "property": "magnetic ordering temperature, exchange couplings and magnons", "method": {"name": "r²SCAN linear response, with a classical Monte Carlo", "program": "The DFT code and UppASD 6.0.2"}, "notes": ["The spins are turned slightly, with all the electrons free to relax, and the energy is mapped on E = −Σ J e·e over pairs of unit vectors, so a positive J favours parallel spins.", "The model leaves out anisotropy, which can hold a collinear order against a small gain.", "The Curie–Weiss temperature is much rougher than an ordering temperature, and can have the wrong sign where couplings compete.", "A coupling's neighbours are the number of such pairs that an atom of its first site has, on average.", "The values leave out spin–orbit coupling."], "caution": "Some of these results are doubtful; see the notes after them.", "structure": {"cell": {"a": 3.897, "b": 11.48, "c": 9.067}, "sites": [["Y", "4c", 0, 0.0524, 0.25], ["Sc", "8f", 0, 0.3621, 0.0386], ["Te", "4c", 0, 0.7668, 0.25]], "relaxed_in": "r²SCAN+rVV10", "starting_structure": "a calculated one from the Alexandria database"}, "values": {"curie_temperature_K": null, "mean_field_temperature_K": null, "curie_weiss_temperature_K": 70, "model_keeps_the_order": false, "magnon_bandwidth_meV": null, "mean_spins_with_what_they_induce_μB": {"Y": 0.24, "Sc": 0.33}, "chief_couplings": [{"pair": "Sc–Sc", "distance_Å": 3.24, "neighbours": 1, "J_meV": 5.46}, {"pair": "Sc–Sc", "distance_Å": 3.3, "neighbours": 2, "J_meV": 2.54}, {"pair": "Sc–Sc", "distance_Å": 3.83, "neighbours": 1, "J_meV": -0.2}, {"pair": "Sc–Sc", "distance_Å": 3.9, "neighbours": 2, "J_meV": 0.83}, {"pair": "Y–Sc", "distance_Å": 3.41, "neighbours": 4, "J_meV": 3.46}, {"pair": "Y–Sc", "distance_Å": 3.5, "neighbours": 4, "J_meV": 0.99}, {"pair": "Y–Sc", "distance_Å": 4.04, "neighbours": 2, "J_meV": -0.93}, {"pair": "Y–Y", "distance_Å": 3.9, "neighbours": 2, "J_meV": -0.42}, {"pair": "Y–Y", "distance_Å": 7.79, "neighbours": 2, "J_meV": -2.04}]}, "ground_state": {"method": "r²SCAN+rVV10", "program": "dft", "energy_above_hull_meV_per_atom": 39, "magnetic_order": "ferromagnetic", "kind_of_order_is_decided_in_this_method": false}, "notes_on_the_results": {"notes": ["No d or f shell in it has a moment of over 0.25 μB, so the model takes the atoms with the largest moments for its spins. Such moments needn't act as rigid spins, so its temperatures may be far off.", "In this calculation it is a metal.", "All of one atom's couplings add up to: Y +10.5, Sc +20.8 meV. The model fades them out between 12 and 24 Å, and each sum is of the faded ones, though the chief couplings are given whole.", "Cooled in UppASD, the model ends in a spiral with a period of about 20 Å, 1.7 meV per spin below this order. That gain is 16.5% of the cooled state's energy. In that state the Y–Sc pairs at 3.41 Å that are parallel in this order have a mean cosine of +0.80, and the Sc–Sc pairs at 9.87 Å that are parallel in this order have a mean cosine of −0.93.", "In a classical Monte Carlo (UppASD) the cooled state orders at 60 K, against 87 K in mean field. Since that state isn't the collinear order that was calculated, neither of its temperatures is given as a value. Couplings from small turns may not hold so far from the calculated order, so they suggest only that turning some spins would lower it. Moments this small change their size as they turn, which the model leaves out, so the temperatures may be wrong by a factor of two or more.", "The response is on a k-mesh of 648 points, with a smearing of 0.1 eV.", "A metal's distant couplings converge slowly. In our test on 142 metals of up to 16 atoms, by the force theorem, a k-mesh 1.5 times as fine, with the couplings faded out by 36 Å, changed the mean-field temperature by a median 1%. It changed those stiffnesses and magnon speeds that we would give as values by a median 3%, and one in ten by over 14%, and it reversed the order's stability against small turns in 9 of the metals.", "The remaining notes are on the crystal's structure and ground state.", "The magnetic order is undecided, since the lowest states are too close to rank with confidence. DFT often gives a metal weak moments that the real one lacks, so this one's may not be real."]}, "run_times": {"this_property": ["r²SCAN single point (8 atoms, 80 k-points, spin-polarised, light settings): 16 s on 4 vCPUs (AMD EPYC).", "r²SCAN single point with exchange couplings (8 atoms, 648 k-points, spin-polarised): 53 min on 16 vCPUs (Intel Xeon).", "UppASD, classical Heisenberg Monte Carlo temperature scan with the model's ground state (6 spins and 5,140 couplings per cell, supercells of some thousands of spins): 8.2 min on 4 vCPUs (AMD EPYC).", "Together these used 15 vCPU-hours."]}}